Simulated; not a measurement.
{"material": "amorphous SiO₂/largely crystalline HfO₂ with an oxide layer of 50% Po and 50% Zr", "family": "dipole layers between amorphous silica and largely crystalline hafnia", "design": {"dopant": "Zr", "codopant": "Po", "share": 50}, "added_cations_1e14_per_cm2": {"Po": 3.63, "Zr": 3.63}, "method": "Learned potentials made this structure. NEP89 quenched the two films, and PET-MAD relaxed them, and then, with every mass set to 25 u, melted the middle of the stack at 5000 K, held it at 3200 K for 4.5 ps, cooled it to 1400 K in 9 ps and then to 100 K, and relaxed it. r²SCAN at 500 eV (PAW, Γ point, dipole correction) then relaxed it for up to 12 steps, towards 0.12 eV/Å. Atoms tagged 0 stayed where the potentials put them, and those tagged 2 moved as one body. The undoped stacks' and crystalline oxides' values were calculated beforehand in the DFT code, with the same PAW files. A threshold shift is the vacuum step of a blank, which is the same stack with a layer of HfO₂, less this stack's.", "check_against_measurements": "This method missed its check: for six elements, differences between mean shifts were 0.32 V off, where 0.25 was allowed and predicting no change gives 0.44. That supports a large change's direction, and not its size. The other quantities are unchecked. No measured shift was compared for Po. No measured shift was compared for Zr.", "limits": "There is no silicon channel, gate metal or fixed charge, and the layer was put at the interface by hand. The potentials have no explicit long-range electrostatics. PET-MAD's energies favour large dipoles more than r²SCAN's do, so it probably exaggerates differences between layers. The slab's free faces can set its gap. The melt's height is fixed by an assumed volume for each oxide, which the added thickness mostly repeats.", "note": "This is one small glass. Its step scatters from glass to glass by 0.6 to 1.2 V, depending on the layer, so only the mean of many is a prediction. A state's shares are as the DFT code divides it among the atoms, and another division would give other shares.", "zero_of_the_shifts": "The blank only adds HfO₂ to HfO₂, which should shift nothing, yet its vacuum step lies 0.26 ± 0.05 V from that of the stack with no layer, for an unknown cause. So the zero of these shifts is unsure by about that much, and those from the blank were mostly more negative than the measured ones.", "threshold_shift_of_all_cells_V": {"mean": -0.656, "standard_error": 0.065, "cells": 125, "mean_from_the_stack_with_no_layer": -0.385}, "r2SCAN": {"vacuum_step_hafnia_less_silica_eV": 0.303, "slab_gap_eV": 2.77, "highest_filled_state_shares": {"Si": 0.0, "O": 0.95, "Hf": 0.05, "Zr": 0.0, "Po": 0.0}, "lowest_empty_state_shares": {"Si": 0.03, "O": 0.46, "Hf": 0.03, "Zr": 0.02, "Po": 0.46}, "threshold_shift_V": -1.776, "largest_force_left_eV_per_angstrom": 0.054, "dopants": {"Po": {"effective_coordination_number": 3.6, "oxygen_bond_angstrom": 2.068, "share_of_its_oxygens_on_Si": 0.36, "share_of_its_oxygens_on_Hf": 0.43}, "Zr": {"effective_coordination_number": 5.22, "oxygen_bond_angstrom": 2.068, "share_of_its_oxygens_on_Si": 0.06, "share_of_its_oxygens_on_Hf": 0.78}}, "Si_O_Si_bridges": 42, "oxygens_on_one_Si": 12, "O_O_bonds": 0}, "structure_from_the_learned_potentials": {"cell_angstrom": [10.5, 10.5, 29.0], "elements": "Si Si O O O O O Si O O Si O O O Si O O O Si O O Si Si O O O O Si O O O O Si O Si O Si O Si O O O O O Si O Si Si Si O O Si Si O O O O O O Si O O O O O Si O Si Si O Si O O O O Hf O Hf Hf Hf O O O O O O Hf Hf Hf O O O Hf Hf Hf O O O O O Hf O O O O Hf Hf O O Hf O Hf O O O Hf Hf O O O Hf Hf O O Hf O Hf Hf O Hf O Hf O O O O O O O O O O O O O O O O Zr O O O O O O Zr O Po Po O Po O Zr O Zr Po O O", "tags": "000111010100000011001001000110110001111011011111100000000101101100010110222122122112112112122112112122221111222212121212121111222122111111112222111111111111111111111111", "positions_angstrom": [[7.484, 8.54, 6.038], [7.099, 0.85, 6.027], [1.597, 6.34, 5.696], [0.102, 7.564, 15.215], [7.755, 6.503, 13.734], [6.367, 1.431, 11.96], [4.735, 9.194, 8.705], [2.326, 0.016, 10.823], [6.748, 2.186, 5.16], [8.092, 2.229, 10.287], [2.865, 2.581, 6.163], [6.34, 3.605, 7.271], [8.898, 7.745, 6.085], [1.711, 3.65, 5.726], [1.023, 4.974, 6.337], [5.766, 0.5, 6.926], [8.995, 5.848, 16.609], [8.792, 10.097, 11.534], [5.43, 6.338, 5.802], [4.28, 2.982, 5.523], [8.987, 4.379, 9.433], [6.027, 9.98, 8.177], [9.657, 0.68, 7.857], [3.057, 1.249, 10.084], [5.428, 6.012, 7.417], [2.886, 7.628, 7.653], [1.308, 4.886, 7.939], [7.44, 5.957, 17.064], [0.98, 5.958, 10.212], [9.919, 5.189, 6.145], [6.584, 0.29, 9.458], [4.312, 10.46, 18.514], [6.574, 5.019, 8.053], [10.076, 2.051, 8.651], [5.82, 3.424, 5.73], [0.484, 3.438, 10.464], [6.53, 1.638, 10.367], [2.202, 4.93, 12.613], [2.425, 0.808, 13.641], [6.456, 7.503, 5.372], [5.247, 2.518, 9.708], [8.066, 4.65, 11.953], [7.07, 8.876, 7.586], [2.797, 10.364, 12.354], [8.011, 5.204, 10.444], [6.56, 5.085, 9.687], [10.258, 6.947, 9.722], [7.42, 4.929, 13.494], [9.966, 9.848, 10.457], [3.097, 2.569, 7.762], [2.08, 8.963, 5.566], [1.762, 10.338, 6.397], [2.645, 7.499, 6.048], [8.332, 1.097, 7.046], [2.472, 10.2, 7.841], [7.482, 9.965, 5.226], [10.321, 6.966, 8.096], [2.646, 9.055, 10.113], [4.007, 6.961, 5.358], [1.428, 4.514, 9.545], [5.034, 8.957, 15.833], [2.395, 1.121, 5.642], [9.397, 10.053, 8.96], [2.936, 3.962, 9.846], [0.201, 0.15, 6.726], [9.241, 6.435, 6.975], [7.943, 5.784, 7.666], [9.504, 2.919, 9.844], [3.154, 8.936, 8.574], [9.323, 9.535, 14.16], [3.638, 2.558, 9.327], [5.884, 4.93, 5.074], [5.519, 4.141, 21.91], [5.522, 7.641, 21.903], [8.047, 0.648, 22.104], [5.753, 7.407, 19.593], [8.044, 7.646, 22.101], [4.263, 0.641, 23.487], [4.535, 7.079, 15.907], [9.513, 4.143, 23.499], [2.793, 7.638, 22.094], [8.777, 6.644, 10.379], [0.052, 8.347, 10.438], [0.272, 0.654, 21.906], [9.361, 2.767, 19.141], [9.065, 1.771, 16.306], [4.264, 4.139, 23.492], [0.424, 9.512, 15.631], [0.385, 5.669, 16.051], [5.553, 2.393, 23.867], [9.838, 9.698, 17.212], [0.268, 4.141, 21.916], [9.513, 7.644, 23.488], [7.442, 2.744, 16.221], [7.806, 4.155, 19.657], [3.113, 2.387, 23.922], [1.932, 9.592, 20.185], [1.03, 4.616, 17.756], [0.304, 9.396, 23.85], [6.311, 9.338, 20.151], [1.681, 9.392, 22.383], [0.271, 7.64, 21.905], [2.797, 0.644, 22.096], [3.114, 9.389, 23.908], [6.764, 5.759, 20.331], [9.131, 0.934, 18.242], [5.888, 0.76, 19.61], [6.232, 6.069, 15.985], [8.363, 5.899, 23.92], [9.516, 0.645, 23.49], [5.524, 0.651, 21.908], [1.677, 2.391, 22.396], [4.217, 6.092, 20.065], [5.552, 9.392, 23.854], [9.042, 9.967, 19.609], [6.929, 5.894, 22.392], [2.585, 0.92, 19.34], [8.044, 4.144, 22.113], [9.375, 5.302, 19.827], [3.114, 5.894, 23.918], [0.26, 9.158, 19.109], [6.932, 9.396, 22.391], [2.249, 9.366, 16.446], [7.222, 4.352, 17.682], [2.638, 6.366, 18.482], [6.919, 2.452, 20.337], [4.262, 7.638, 23.482], [1.676, 5.888, 22.395], [8.366, 9.395, 23.919], [3.876, 10.376, 16.483], [0.303, 5.896, 23.866], [6.929, 2.395, 22.398], [4.322, 7.431, 17.992], [0.969, 7.453, 18.281], [3.943, 6.964, 14.002], [3.593, 4.386, 18.272], [0.721, 0.668, 18.615], [7.145, 7.08, 18.174], [6.327, 1.748, 14.887], [9.866, 2.196, 12.821], [8.365, 2.394, 23.926], [5.552, 5.893, 23.859], [0.305, 2.391, 23.869], [2.793, 4.14, 22.11], [1.156, 3.82, 15.29], [10.321, 5.423, 13.949], [3.709, 0.818, 14.644], [2.622, 6.062, 16.371], [2.766, 3.559, 16.622], [5.853, 4.539, 13.247], [1.094, 0.44, 14.421], [7.034, 1.305, 17.959], [1.867, 5.453, 20.224], [4.327, 2.112, 19.895], [2.838, 1.707, 17.338], [0.378, 4.117, 19.619], [1.891, 2.674, 20.24], [8.499, 0.757, 13.227], [9.683, 7.344, 13.334], [1.345, 7.811, 12.883], [4.962, 2.691, 13.669], [7.949, 3.943, 14.667], [0.808, 3.648, 13.294], [4.322, 3.574, 15.418], [3.829, 4.098, 20.235], [2.926, 6.782, 12.316], [0.731, 0.304, 10.756], [2.322, 2.325, 13.079]]}, "structure_after_r2SCAN": {"cell_angstrom": [10.5, 10.5, 29.0], "elements": "Si Si O O O O O Si O O Si O O O Si O O O Si O O Si Si O O O O Si O O O O Si O Si O Si O Si O O O O O Si O Si Si Si O O Si Si O O O O O O Si O O O O O Si O Si Si O Si O O O O Hf O Hf Hf Hf O O O O O O Hf Hf Hf O O O Hf Hf Hf O O O O O Hf O O O O Hf Hf O O Hf O Hf O O O Hf Hf O O O Hf Hf O O Hf O Hf Hf O Hf O Hf O O O O O O O O O O O O O O O O Zr O O O O O O Zr O Po Po O Po O Zr O Zr Po O O", "tags": "000111010100000011001001000110110001111011011111100000000101101100010110222122122112112112122112112122221111222212121212121111222122111111112222111111111111111111111111", "positions_angstrom": [[7.484, 8.54, 6.038], [7.099, 0.85, 6.027], [1.597, 6.34, 5.696], [-0.104, 7.525, 15.169], [7.61, 6.423, 13.681], [6.363, 1.411, 11.946], [4.735, 9.194, 8.705], [2.268, 0.013, 10.792], [6.748, 2.186, 5.16], [8.059, 2.226, 10.236], [2.865, 2.581, 6.163], [6.34, 3.605, 7.271], [8.898, 7.745, 6.085], [1.711, 3.65, 5.726], [1.023, 4.974, 6.337], [5.766, 0.5, 6.926], [8.78, 5.732, 16.485], [8.752, 10.131, 11.51], [5.43, 6.338, 5.802], [4.28, 2.982, 5.523], [8.962, 4.365, 9.416], [6.027, 9.98, 8.177], [9.657, 0.68, 7.857], [3.039, 1.242, 10.083], [5.428, 6.012, 7.417], [2.886, 7.628, 7.653], [1.308, 4.886, 7.939], [7.226, 5.797, 16.952], [0.966, 5.967, 10.197], [9.919, 5.189, 6.145], [6.576, 0.279, 9.454], [4.059, 10.272, 18.394], [6.574, 5.019, 8.053], [10.076, 2.051, 8.651], [5.82, 3.424, 5.73], [0.457, 3.451, 10.453], [6.516, 1.626, 10.362], [2.108, 4.889, 12.541], [2.241, 0.795, 13.594], [6.456, 7.503, 5.372], [5.228, 2.502, 9.702], [8.006, 4.598, 11.926], [7.07, 8.876, 7.586], [2.671, 10.333, 12.331], [7.984, 5.177, 10.438], [6.536, 5.091, 9.678], [10.236, 6.948, 9.721], [7.287, 4.846, 13.456], [9.905, 9.854, 10.44], [3.097, 2.569, 7.762], [2.08, 8.963, 5.566], [1.762, 10.338, 6.397], [2.645, 7.499, 6.048], [8.332, 1.097, 7.046], [2.472, 10.2, 7.841], [7.482, 9.965, 5.226], [10.321, 6.966, 8.096], [2.618, 9.049, 10.096], [4.007, 6.961, 5.358], [1.413, 4.513, 9.547], [4.861, 8.833, 15.762], [2.395, 1.121, 5.642], [9.36, 10.04, 8.929], [2.923, 3.959, 9.843], [0.201, 0.15, 6.726], [9.241, 6.435, 6.975], [7.943, 5.784, 7.666], [9.483, 2.909, 9.846], [3.154, 8.936, 8.574], [9.166, 9.486, 14.067], [3.622, 2.552, 9.33], [5.884, 4.93, 5.074], [5.27, 3.915, 21.757], [5.273, 7.416, 21.751], [7.798, 0.422, 21.952], [5.519, 7.214, 19.487], [7.795, 7.42, 21.948], [4.014, 0.415, 23.335], [4.341, 6.952, 15.833], [9.264, 3.918, 23.346], [2.544, 7.412, 21.942], [8.764, 6.613, 10.383], [-0.007, 8.354, 10.428], [0.023, 0.428, 21.753], [9.138, 2.568, 18.911], [8.844, 1.461, 16.068], [4.015, 3.913, 23.34], [0.209, 9.476, 15.546], [0.209, 5.639, 16.042], [5.304, 2.167, 23.714], [9.578, 9.443, 17.104], [0.019, 3.916, 21.764], [9.264, 7.419, 23.335], [7.281, 2.559, 16.151], [7.581, 3.949, 19.537], [2.864, 2.161, 23.769], [1.679, 9.328, 20.01], [0.826, 4.425, 17.636], [0.055, 9.17, 23.698], [6.072, 9.144, 20.002], [1.432, 9.166, 22.23], [0.022, 7.414, 21.753], [2.548, 0.418, 21.944], [2.865, 9.163, 23.756], [6.511, 5.523, 20.167], [8.899, 0.688, 18.108], [5.641, 0.57, 19.489], [6.019, 5.902, 15.866], [8.114, 5.674, 23.768], [9.267, 0.419, 23.338], [5.274, 0.426, 21.755], [1.428, 2.166, 22.243], [3.978, 5.892, 19.948], [5.303, 9.166, 23.702], [8.815, 9.768, 19.48], [6.68, 5.668, 22.24], [2.325, 0.692, 19.227], [7.795, 3.919, 21.96], [9.149, 5.085, 19.702], [2.865, 5.668, 23.766], [0.001, 8.884, 18.964], [6.682, 9.17, 22.238], [2.059, 9.231, 16.267], [7.035, 4.19, 17.547], [2.442, 6.179, 18.381], [6.702, 2.227, 20.178], [4.012, 7.413, 23.33], [1.427, 5.663, 22.242], [8.116, 9.169, 23.766], [3.681, 10.241, 16.375], [0.054, 5.67, 23.714], [6.68, 2.169, 22.245], [4.095, 7.285, 17.899], [0.692, 7.183, 18.02], [3.798, 6.92, 13.908], [3.376, 4.226, 18.138], [0.496, 0.404, 18.426], [6.912, 6.908, 18.062], [6.088, 1.696, 14.829], [9.734, 2.206, 12.669], [8.116, 2.168, 23.774], [5.303, 5.667, 23.707], [0.056, 2.165, 23.717], [2.544, 3.914, 21.957], [0.923, 3.741, 15.208], [10.181, 5.399, 13.87], [3.518, 0.782, 14.595], [2.436, 5.924, 16.266], [2.514, 3.402, 16.523], [5.731, 4.458, 13.137], [0.878, 0.436, 14.32], [6.806, 1.133, 17.797], [1.633, 5.246, 20.074], [4.082, 1.915, 19.774], [2.605, 1.554, 17.23], [0.147, 3.899, 19.494], [1.628, 2.446, 20.086], [8.413, 0.781, 13.21], [9.523, 7.3, 13.308], [1.166, 7.729, 12.846], [4.774, 2.674, 13.609], [7.797, 3.794, 14.58], [0.656, 3.652, 13.228], [4.041, 3.554, 15.256], [3.606, 3.898, 20.119], [2.764, 6.748, 12.265], [0.684, 0.314, 10.668], [2.184, 2.304, 13.013]]}, "run_times": ["melt and quench of 2 cells with the learned potential PET-MAD, 64 runs (168 atoms): 2,238 to 5,325 s each on 4 vCPUs (AMD EPYC, Intel Xeon).", "r²SCAN relaxation, 127 runs (168 atoms): 553 to 5,381 s each on 16 vCPUs (AMD EPYC, Intel Xeon).", "HSE06 single point, 4 runs (168 atoms): 785 to 1,457 s each on 16 vCPUs (AMD EPYC, Intel Xeon)."]}